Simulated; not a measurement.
{"series": "Core levels after a step on hydroxylated hexagonal La₂O₃(0001), with 10.0 OH per nm²: first M(C₅H₅)(NMe₂)₃ binds at O–H and loses NMe₂ as HNMe₂; and in this step H₂O replaces the grafted group's NMe₂ with OH, releasing HNMe₂", "what_changes": "the central atom M", "about": "These values are gathered from the members' own records, and the series may have further members that aren't given here. A pair of members is compared in the methods that have both. The methods disagree on it if two put it in opposite orders, each by more than any stated margin, and it's otherwise too close to tell if one is within that margin. Signs are counted likewise. A percentage is null where the mean size is within the margin. Agreement between methods doesn't show that they're right.", "quantities": [{"quantity": "O 1s binding energy from the clean face's vacuum level, in eV", "methods_and_checks": ["Plane-wave PAW DFT in VASP 6.6.1, as the difference of total energies with and without a core hole, corrected on a surface for the hole's periodic images. Each functional takes the same structure, which r²SCAN+rVV10 in our DFT code relaxed, mostly from a learned potential's proposal. Each element's binding energies are tied to one measured line, so the functionals' agreement on their size shows little, and it's their changes between members that test them. The runs have a frozen core, and on our test molecules r²SCAN's 2p shifts of Al, Si, P and S were on average 6 to 7% larger than all-electron PySCF's, by up to 0.6 eV, and some metals' were off by as large a share or more. A small shift whose initial- and final-state parts nearly cancel can be off by a larger one. A member with unlike atoms of an element gives the sort that its note names. Unless the quantity names an element, that atom can be of another element from one member to the next, as the one that binds comes first. Outside metals each face has its own zero, its vacuum level, so a change of binding energy between faces includes that of their potentials, and spectra wouldn't show it as it stands. Members can differ in their site and coverage, and their own records have the known errors."], "members": [{"member": "Hf", "note": "1s of O in C7H12HfNO, bonded to H and Hf, and to La of the surface; its own record has a doubt; its sort is unchecked against measurements. Its energy was slow to settle, as La₂O₃'s is without a hole too.", "r²SCAN": 535.05, "HSE06": 534.99, "PBEsol": 535.05}, {"member": "Zr", "note": "1s of O in C7H12NOZr, bonded to H and Zr; its own record has a doubt; its sort is unchecked against measurements. Its energy was slow to settle, as La₂O₃'s is without a hole too.", "r²SCAN": 534.57, "HSE06": 534.5, "PBEsol": 534.62}], "agreement": {"margin": 0.1, "all methods": {"on_each_member's_sign": {"agree": 2, "disagree": 0}, "on_each_pair's_order": {"agree": 1, "disagree": 0}}, "HSE06 against r²SCAN": {"on_each_member's_sign": {"agree": 2, "disagree": 0}, "on_each_pair's_order": {"agree": 1, "disagree": 0}, "mean_difference": -0.065, "mean_absolute_difference_as_percent_of_the_mean_size": 0.0, "mean_absolute_difference_in_changes_between_members_as_percent_of_their_mean_size": 2.1}, "PBEsol against r²SCAN": {"on_each_member's_sign": {"agree": 2, "disagree": 0}, "on_each_pair's_order": {"agree": 1, "disagree": 0}, "mean_difference": 0.025, "mean_absolute_difference_as_percent_of_the_mean_size": 0.0, "mean_absolute_difference_in_changes_between_members_as_percent_of_their_mean_size": 10.4}}}, {"quantity": "N 1s binding energy from the clean face's vacuum level, in eV", "methods_and_checks": ["Plane-wave PAW DFT in VASP 6.6.1, as the difference of total energies with and without a core hole, corrected on a surface for the hole's periodic images. Each functional takes the same structure, which r²SCAN+rVV10 in our DFT code relaxed, mostly from a learned potential's proposal. Each element's binding energies are tied to one measured line, so the functionals' agreement on their size shows little, and it's their changes between members that test them. The runs have a frozen core, and on our test molecules r²SCAN's 2p shifts of Al, Si, P and S were on average 6 to 7% larger than all-electron PySCF's, by up to 0.6 eV, and some metals' were off by as large a share or more. A small shift whose initial- and final-state parts nearly cancel can be off by a larger one. A member with unlike atoms of an element gives the sort that its note names. Unless the quantity names an element, that atom can be of another element from one member to the next, as the one that binds comes first. Outside metals each face has its own zero, its vacuum level, so a change of binding energy between faces includes that of their potentials, and spectra wouldn't show it as it stands. Members can differ in their site and coverage, and their own records have the known errors."], "members": [{"member": "Hf", "note": "1s of N in C7H12HfNO, bonded to 2 C and Hf, and to La of the surface; its own record has a doubt; its sort is unchecked against measurements. Its energy was slow to settle, as La₂O₃'s is without a hole too.", "r²SCAN": 401.25, "HSE06": 401.34, "PBEsol": 401.41}, {"member": "Zr", "note": "1s of N in C7H12NOZr, bonded to 2 C and Zr; its own record has a doubt; its sort is unchecked against measurements. Its energy was slow to settle, as La₂O₃'s is without a hole too.", "r²SCAN": 400.91, "HSE06": 400.93, "PBEsol": 401.07}], "agreement": {"margin": 0.1, "all methods": {"on_each_member's_sign": {"agree": 2, "disagree": 0}, "on_each_pair's_order": {"agree": 1, "disagree": 0}}, "HSE06 against r²SCAN": {"on_each_member's_sign": {"agree": 2, "disagree": 0}, "on_each_pair's_order": {"agree": 1, "disagree": 0}, "mean_difference": 0.055, "mean_absolute_difference_as_percent_of_the_mean_size": 0.0, "mean_absolute_difference_in_changes_between_members_as_percent_of_their_mean_size": 20.6}, "PBEsol against r²SCAN": {"on_each_member's_sign": {"agree": 2, "disagree": 0}, "on_each_pair's_order": {"agree": 1, "disagree": 0}, "mean_difference": 0.16, "mean_absolute_difference_as_percent_of_the_mean_size": 0.0, "mean_absolute_difference_in_changes_between_members_as_percent_of_their_mean_size": 0.0}}}, {"quantity": "C 1s binding energy from the clean face's vacuum level, in eV", "methods_and_checks": ["Plane-wave PAW DFT in VASP 6.6.1, as the difference of total energies with and without a core hole, corrected on a surface for the hole's periodic images. Each functional takes the same structure, which r²SCAN+rVV10 in our DFT code relaxed, mostly from a learned potential's proposal. Each element's binding energies are tied to one measured line, so the functionals' agreement on their size shows little, and it's their changes between members that test them. The runs have a frozen core, and on our test molecules r²SCAN's 2p shifts of Al, Si, P and S were on average 6 to 7% larger than all-electron PySCF's, by up to 0.6 eV, and some metals' were off by as large a share or more. A small shift whose initial- and final-state parts nearly cancel can be off by a larger one. A member with unlike atoms of an element gives the sort that its note names. Unless the quantity names an element, that atom can be of another element from one member to the next, as the one that binds comes first. Outside metals each face has its own zero, its vacuum level, so a change of binding energy between faces includes that of their potentials, and spectra wouldn't show it as it stands. Members can differ in their site and coverage, and their own records have the known errors."], "members": [{"member": "Hf", "note": "1s of C in C7H12HfNO, bonded to 3 H and N; its own record has a doubt; its sort is unchecked against measurements. Its energy was slow to settle, as La₂O₃'s is without a hole too.", "r²SCAN": 289.26, "HSE06": 289.29, "PBEsol": 289.19}, {"member": "Zr", "note": "1s of C in C7H12NOZr, bonded to 3 H and N; its own record has a doubt; its sort is unchecked against measurements. Its energy was slow to settle, as La₂O₃'s is without a hole too.", "r²SCAN": 289.18, "HSE06": 289.18, "PBEsol": 289.11}], "agreement": {"margin": 0.1, "all methods": {"on_each_member's_sign": {"agree": 2, "disagree": 0}, "on_each_pair's_order": {"agree": 0, "disagree": 0, "too_close_to_tell": 1}}, "HSE06 against r²SCAN": {"on_each_member's_sign": {"agree": 2, "disagree": 0}, "on_each_pair's_order": {"agree": 0, "disagree": 0, "too_close_to_tell": 1}, "mean_difference": 0.015, "mean_absolute_difference_as_percent_of_the_mean_size": 0.0, "mean_absolute_difference_in_changes_between_members_as_percent_of_their_mean_size": null}, "PBEsol against r²SCAN": {"on_each_member's_sign": {"agree": 2, "disagree": 0}, "on_each_pair's_order": {"agree": 0, "disagree": 0, "too_close_to_tell": 1}, "mean_difference": -0.07, "mean_absolute_difference_as_percent_of_the_mean_size": 0.0, "mean_absolute_difference_in_changes_between_members_as_percent_of_their_mean_size": null}}}, {"quantity": "shift from the substrate's own line, of a surface atom that the species has changed, in eV", "methods_and_checks": ["Plane-wave PAW DFT in VASP 6.6.1, as the difference of total energies with and without a core hole, corrected on a surface for the hole's periodic images. Each functional takes the same structure, which r²SCAN+rVV10 in our DFT code relaxed, mostly from a learned potential's proposal. Each element's binding energies are tied to one measured line, so the functionals' agreement on their size shows little, and it's their changes between members that test them. The runs have a frozen core, and on our test molecules r²SCAN's 2p shifts of Al, Si, P and S were on average 6 to 7% larger than all-electron PySCF's, by up to 0.6 eV, and some metals' were off by as large a share or more. A small shift whose initial- and final-state parts nearly cancel can be off by a larger one. A member with unlike atoms of an element gives the sort that its note names. Unless the quantity names an element, that atom can be of another element from one member to the next, as the one that binds comes first. Outside metals each face has its own zero, its vacuum level, so a change of binding energy between faces includes that of their potentials, and spectra wouldn't show it as it stands. Members can differ in their site and coverage, and their own records have the known errors."], "members": [{"member": "Hf", "note": "1s of surface O bonded to 3 La, and to Hf of the species; its own record has a doubt; its sort is unchecked against measurements. Its energy was slow to settle, as La₂O₃'s is without a hole too.", "r²SCAN": 0.54, "HSE06": 0.58, "PBEsol": 0.48}, {"member": "Zr", "note": "1s of surface O bonded to 3 La, and to Zr of the species; its own record has a doubt; its sort is unchecked against measurements. Its energy was slow to settle, as La₂O₃'s is without a hole too.", "r²SCAN": 0.21, "HSE06": 0.21, "PBEsol": 0.18}], "agreement": {"margin": 0.1, "all methods": {"on_each_member's_sign": {"agree": 2, "disagree": 0}, "on_each_pair's_order": {"agree": 1, "disagree": 0}}, "HSE06 against r²SCAN": {"on_each_member's_sign": {"agree": 2, "disagree": 0}, "on_each_pair's_order": {"agree": 1, "disagree": 0}, "mean_difference": 0.02, "mean_absolute_difference_as_percent_of_the_mean_size": 5.3, "mean_absolute_difference_in_changes_between_members_as_percent_of_their_mean_size": 12.1}, "PBEsol against r²SCAN": {"on_each_member's_sign": {"agree": 2, "disagree": 0}, "on_each_pair's_order": {"agree": 1, "disagree": 0}, "mean_difference": -0.045, "mean_absolute_difference_as_percent_of_the_mean_size": 12.0, "mean_absolute_difference_in_changes_between_members_as_percent_of_their_mean_size": 9.1}}}]}